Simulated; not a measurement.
{"formula": "Mg8RhPd2", "space_group": "C2/m", "property": "orbital make-up of the electronic states", "method": {"name": "r²SCAN, with Löwdin's projections of the states", "program": "our DFT code", "known_error": "In our tests on 61 crystals, our DFT code and VASP agreed within 0.05 eV on a centre and 1 point on a share nine times in ten, but another choice of orbitals often changes a share by 10 to 60% of itself, and typically moves a centre by 0.1 eV, or by 0.3 for an early metal's d and 0.7 for a metal's p."}, "notes": ["Our DFT code projects the states on free atoms' orbitals, made orthogonal by Löwdin's method, and our own script averages over energy, so counts and shares are approximate.", "A shell's centre is the mean energy of the middle 80% of its filled states, over all its element's atoms, and its marks are the means around their 10% and 90% points. Its count includes its share of the bonds, so a formally empty shell has one too.", "Energies are from the Fermi level, and states are counted down to −12 eV. A shell may have gaps between its marks, so its centre is a mean and needn't be a level. Weight in a distant band can pull a mark far out, and the centre too.", "Densities of states are of both spins, and are converged to about 5%, except beside narrow peaks and in dips. Those at the Fermi level are averaged over about 0.1 eV, so beside a steep edge they take in its tail."], "caution": "Some of these results are doubtful; see the notes after them.", "values": {"filled_shells": {"Rh 4d": {"electrons_per_atom": 9.0, "centre_eV": -2.06, "lower_mark_eV": -3.0, "upper_mark_eV": -1.2}, "Pd 4d": {"electrons_per_atom": 9.7, "centre_eV": -3.28, "lower_mark_eV": -4.0, "upper_mark_eV": -2.4}}, "states_at_the_fermi_level_per_eV_per_atom": 0.36, "mean_states_per_eV_per_atom_in_ranges_from_the_fermi_level": {"−1.5 to 0 eV": 0.39, "−0.3 to 0 eV": 0.36, "0 to 0.3 eV": 0.35, "0 to 1.5 eV": 0.32}, "shares_at_the_fermi_level_percent": {"Rh 4d": 11, "Pd 4d": 5, "the rest": 84}, "states_at_the_fermi_level_per_eV_per_atom_of_its_element": {"Rh 4d": 0.44, "Pd 4d": 0.1}}, "structure": {"cell": {"a": 14.791, "b": 4.508, "c": 6.466, "beta": 111.27}, "sites": [["Mg", "4i", 0.1097, 0, 0.4374], ["Mg", "4i", 0.1642, 0, 0.9248], ["Mg", "4i", 0.3235, 0, 0.7576], ["Mg", "4i", 0.4745, 0, 0.2306], ["Rh", "2a", 0, 0, 0], ["Pd", "4i", 0.3079, 0, 0.3254]], "relaxed_in": "r²SCAN", "starting_structure": "a calculated one from the Alexandria database"}, "ground_state": {"method": "r²SCAN", "program": "our DFT code", "energy_above_hull_meV_per_atom": 32, "magnetic_order": "none"}, "notes_on_the_results": {"notes": ["Within 1.5 eV of the Fermi level the density of states, per eV and atom and averaged over about 0.1 eV, is highest (0.53) at −1.45 eV. Within 1.5 eV of the Fermi level it is lowest (0.28) at +1.20 eV.", "The rest of the states lies in shells that aren't named, such as most elements' outer s, or in no orbital, as between the atoms. At the Fermi level it is so large that the named shells are a poor description. Most metals' empty p shells aren't projected on, so their neighbours' counts and shares take in part of that weight."]}, "run_times": {"this_property": ["Our DFT code, r²SCAN single point with density of states (11 atoms, 384 k-points, 2,475-point k-mesh for the density of states): 52 s on 16 vCPUs (AMD EPYC)."]}}